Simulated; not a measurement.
{"formula": "CeH2I3", "space_group": "P-1", "property": "effective masses", "method": {"name": "r²SCAN+rVV10 without spin–orbit coupling or phonons, as the bare bands' conductivity masses, averaged over each edge's carriers at 300 K", "program": "The DFT code and BoltzTraP2 26.3.1"}, "notes": ["A carrier's mass is the harmonic mean over directions.", "The distance to the next band is the least at one k-point, among the states within 0.1 eV of the edge.", "A density-of-states mass is that of one band with both spins which would hold as many carriers.", "Spin–orbit coupling on its heavy atoms can change the masses markedly.", "The moments are held in their order, which a real crystal may have lost at 300 K. Another order, even of nearly the same energy, can halve or double a heavy mass.", "Values are capped at 50 mₑ. A heavier mass is only rough, and the interpolation's noise can make it far too light.", "Coordinates of k are in the reciprocal axes of the conventional cell.", "The remaining notes are on the crystal's structure and ground state.", "r²SCAN leaves the 4f electron of trivalent Ce at the Fermi level, which can make an insulator a metal. A partly filled 4f shell has several states in r²SCAN, and a calculation can end in one that is up to 0.1 eV per atom above the lowest.", "r²SCAN+rVV10 can choose the wrong magnetic order, or give one to a crystal that really has none."], "caution": "Some of these results are doubtful; see the notes after them.", "structure": {"cell": {"a": 7.413, "b": 8.093, "c": 7.836, "alpha": 110.22, "beta": 92.29, "gamma": 95.34}, "sites": [["Ce", "1a", 0, 0, 0], ["Ce", "1c", 0, 0.5, 0], ["H", "2i", 0.429, 0.3256, 0.4842], ["H", "2i", 0.4305, 0.304, 0.5693], ["I", "2i", 0.1554, 0.6718, 0.7231], ["I", "2i", 0.1804, 0.8633, 0.2913], ["I", "2i", 0.3291, 0.28, 0.0079]], "relaxed_in": "r²SCAN+rVV10", "starting_structure": "a calculated one from the Alexandria database"}, "values": {"electron_mass_mₑ": "over 50", "electron_masses_by_direction_mₑ": {"at 2° from b": 41, "at 12° from [10−1]": "over 50", "at 21° from [101]": "over 50"}, "electron_density_of_states_mass_mₑ": 18, "effective_density_of_conduction_states_at_300_K_per_cm3": 1.9e+21, "conduction_bottom_at": "zone-boundary point k = (0, 0.5, −0.5)", "distance_to_the_next_conduction_band_of_its_spin_eV": 0.04, "distance_to_the_conduction_bottom_of_the_other_spin_eV": 0.57, "hole_mass_mₑ": "over 50", "hole_masses_by_direction_mₑ": {"along b": 26, "at 7° from a": "over 50", "at 4° from the normal to the ab plane": "over 50"}, "hole_density_of_states_mass_mₑ": 15, "effective_density_of_valence_states_at_300_K_per_cm3": 1.4e+21, "valence_top_at": "Γ", "distance_to_the_next_valence_band_of_its_spin_eV": 0.05, "distance_to_the_valence_top_of_the_other_spin_eV": 1.04}, "ground_state": {"method": "r²SCAN+rVV10", "program": "dft", "energy_above_hull_meV_per_atom": 75, "magnetic_order": "ferromagnetic", "kind_of_order_is_decided_in_this_method": false}, "notes_on_the_results": {"notes": ["The conduction band comes within 0.02 eV of its bottom at the zone-boundary point k = (0, 0, 0.5) too.", "Electrons, whose edge lies at the zone-boundary point k = (0, 0.5, −0.5): 41.1 mₑ at 2° from b, 410 at 12° from [10−1] and 470 at 21° from [101], with a harmonic mean of 100. Their band comes within 0.02 eV of that edge at the zone-boundary point k = (0, 0, 0.5), where the gap counts as direct. Their density-of-states mass, that of one band with both spins which would hold as many carriers as all their valleys do, is 17.7 mₑ. At the edge's own wavevector, the next band of its spin lies 0.05 eV higher. Among the states within 0.1 eV of the edge, that vertical distance falls to about 0.04 eV. The other spin's edge lies about 0.57 eV higher.", "The valence band comes within 0.02 eV of its top at the zone-boundary point k = (0, 0, 0.5) too.", "Holes, whose edge lies at Γ: 25.5 mₑ along b, 4400 at 7° from a and 8800 at 4° from the normal to the ab plane, with a harmonic mean of 76. Their band comes within 0.02 eV of that edge at the zone-boundary point k = (0, 0, 0.5), where the gap counts as direct. Their density-of-states mass, that of one band with both spins which would hold as many carriers as all their valleys do, is 14.7 mₑ. At the edge's own wavevector, the next band of its spin lies 0.10 eV lower. Among the states within 0.1 eV of the edge, that vertical distance falls to about 0.05 eV. The other spin's edge lies about 1.04 eV lower.", "HSE06 puts the conduction bottom at zone-boundary point k = (0.5, 0, −0.5), so the electrons' masses may differ from these.", "HSE06 puts the valence top at zone-boundary point k = (0.5, 0, −0.5), so the holes' masses may differ from these.", "The gap of these bands, 0.96 eV, is well under HSE06's, 2.78, so their edges may be other states than the real ones, or have other shapes.", "The conduction band may be cerium's 4f, which r²SCAN misplaces.", "The interpolation failed our checks on a uniform k-mesh of 120 points, so these masses are from one of 336, with any finer points near the band edges.", "The remaining notes are on the crystal's structure and ground state.", "The magnetic order is undecided, since the lowest states are too close to rank with confidence.", "Beside the open 4f shell of trivalent Ce, the gap in r²SCAN+rVV10 usually opens at the 4f levels, and one of this size was typically a third of HSE06's in our tests."], "on_the_method": {"known_error": "We have no test on magnets or on bands as narrow as its electrons' and holes', whose masses depend strongly on the functional, and whose real carriers often hop as small polarons."}}, "run_times": {"this_property": ["r²SCAN+rVV10 single point with band energies, 14 runs (12 atoms, 96 k-points, spin-polarised): from 31 s (bands at 2 k-points) to 3.1 min (bands at 268 k-points) on 16 vCPUs, summing to 21 min.", "BoltzTraP2, band interpolation and Boltzmann transport (12 atoms, 9 bands, 586 irreducible k-points): 6 s on 4 vCPUs (Intel Xeon).", "BoltzTraP2, band interpolation and Boltzmann transport (12 atoms, 9 bands, 1,710 irreducible k-points): 18 s on 32 vCPUs (AMD EPYC).", "Together these used 5.7 vCPU-hours."]}}